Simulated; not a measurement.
{"formula": "SrAl2S4", "space_group": "Fddd", "property": "point defect", "of": {"defect": "Mg on Al's site", "site": ["Al", "32h", 0.084, 0.303, 0.2499]}, "method": {"name": "HSE06 supercell at one k-point, with the atoms held where r²SCAN left them after a search in PBEsol, and corrected for its size", "program": "VASP 6.6.1, with our DFT code for the band gap and the permittivities, and pydefect 0.10.1 for the correction", "known_error": "Only two deep acceptors' levels were checked, which were 0.06 and 0.13 eV deeper than measured; it binds localised holes less deeply than our study in r²SCAN, by up to 2 eV in the widest gaps."}, "notes": ["This Mg has no valence electron left to give once the defect's charge is −1, so at +1 and +3 the further holes are on the host's atoms. Only the nearest neighbours are listed, so longer bonds may be left out.", "The remaining notes are on the crystal's structure and ground state.", "The gap in r²SCAN is typically 20 to 30% too narrow, by our tests."], "caution": "Some of these results are doubtful; see the notes after them.", "structure": {"origin_choice": 2, "cell": {"a": 12.174, "b": 20.55, "c": 21.04}, "sites": [["Sr", "8a", 0.125, 0.125, 0.125], ["Sr", "8b", 0.125, 0.125, 0.625], ["Sr", "16g", 0.125, 0.125, 0.3736], ["Al", "32h", 0.084, 0.303, 0.2499], ["Al", "32h", 0.1219, 0.2627, 0.7504], ["S", "32h", 0.0007, 0, 0.9189], ["S", "32h", 0.0009, 0.2503, 0.6693], ["S", "32h", 0.0097, 0.3459, 0.4992], ["S", "32h", 0.014, 0.0747, 0.7507]], "relaxed_in": "r²SCAN", "starting_structure": "a calculated one from the Materials Project"}, "values": {"host_band_gap_eV": 4.81, "stable_charges": null, "transition_levels": [{"charges": "+3/+1", "above_valence_band_eV": null, "below_conduction_band_eV": null}, {"charges": "+1/-1", "above_valence_band_eV": null, "below_conduction_band_eV": null}]}, "ground_state": {"method": "r²SCAN", "program": "our DFT code", "energy_above_hull_meV_per_atom": 0, "magnetic_order": "none"}, "notes_on_the_results": {"notes": ["Charges from +3 to −1 were calculated, in a supercell of 56 atoms whose images lie 11.9 Å apart. There, at one mean-value k-point, away from Γ, VASP relaxed 22 defect structures with PBEsol, and then, with r²SCAN, the best at each charge that the defect held. A relaxation stops, often at its first step in the second functional, once it is predicted to gain under 4 meV more in the first or 8 meV in the second, and that gain is counted. One that runs out of steps may have up to 50 meV left. The size correction (after Kumagai and Oba) uses a static permittivity of 7.4 to 8.2 by axis. Of two sites it is on the one that is lowest at a charge of −1, by 0.05 eV in PBEsol. Its other charges were started only there, and on another site its levels may differ.", "VASP then ran HSE06 on four of the defect's structures and on the perfect cell, with the atoms held. Those are the states that were stable in r²SCAN or might become so, and the hybrid hasn't tested any other charge. The valence-band top is the perfect cell's highest level, moved by r²SCAN's step from its k-point to the true top, and the gap of 4.8 eV is HSE06's by our DFT code.", "As the Fermi level rises through the gap, the defect's charge seems to go from +3 to +1, then −1. (+3/+1) isn't settled: at a charge of +2, its electron might trap itself in so polar a crystal, and no distortion that would trap it was calculated. Whatever that state's energy, the charges +3 and +1 cross 0.16 eV above the valence-band top and 4.65 eV below the conduction-band bottom. The charge of +1 may not be stable at all, since the state at a charge of +2 may lie lower. (+1/−1) isn't settled: at a charge of 0, the study in r²SCAN, with self-interaction taken out, traps its hole, and the hybrid binds it less than that study does, and by under 0.6 eV if at all, on a structure from that study. Whatever that state's energy, the charges +1 and −1 cross 1.05 eV above the valence-band top and 3.76 eV below the conduction-band bottom, so the acceptor level is at least that deep. The charge of +1 may not be stable at all, since the state at a charge of 0 may lie lower.", "Counting from the valence-band top, the study from r²SCAN's energies, in the same gap, has (+3/+1) unsettled at 0.10 eV; (+1/0) unsettled at 0.86 eV; (0/−1) at 1.08 eV. That study's energy at a charge of 0 isn't plain r²SCAN's, whose self-interaction tends to spread a carrier. The trapped hole's energy is taken from its orbital, as calculated in the same structure without that carrier.", "At a charge of −1, it has 4 S at 2.36 to 2.43 Å, where Al had 4 S at 2.24 to 2.27 Å. At a charge of +1, it has 4 S at 2.37 to 2.59 Å and 1 Al at 2.86 Å, where Al had 4 S at 2.24 to 2.27 Å and 1 Al at 2.99 Å (of which 1 S is now 3.10 Å away), and lies 1.0 Å off the site, and one Al atom has moved 1.1 Å away from the defect's site, and two S have formed a bond of 2.12 Å. At a charge of +3, it has 4 S at 2.37 to 2.53 Å, where Al had 4 S at 2.24 to 2.27 Å (of which 2 S are now 3.04 to 3.50 Å away), and lies 1.9 Å off the site, and one Al atom has moved 1.2 Å away from the defect's site, and two S have formed a bond of 2.11 Å.", "With self-interaction taken out, the study in r²SCAN traps a hole 1.08 eV from the valence-band top, at a charge of 0. Methods can differ by half an eV or more on such a carrier, even on one structure.", "These further numbers aren't settled. A state at a charge of 0 isn't counted, since a carrier is bound less than in r²SCAN with its self-interaction taken out. If it is counted, then by HSE06's own states, at +3, +1, 0 and −1, the metastable (0/−1) lies 0.60 eV above the valence-band top.", "HSE06 often makes so wide a gap too narrow, by a few tenths of an eV or, in the widest, by over 2 eV, so levels may lie further from one edge or both than is given, and one just inside the true gap may be missed."]}, "run_times": {"this_property": ["Our DFT code, r²SCAN single point (56 atoms, 2×2×2 k-mesh): 31 s on 4 vCPUs (AMD EPYC).", "Our DFT code, HSE06 single point with band energies (56 atoms, 4 k-points, bands at 1 k-point): 3.6 min on 32 vCPUs (AMD EPYC).", "Our DFT code, r²SCAN single point with band energies (56 atoms, 3×3×3 k-mesh, bands at 4 k-points): 23 s on 16 vCPUs (AMD EPYC).", "Our DFT code, r²SCAN DFPT Γ-point phonons, permittivity and Born charges with their ground state (56 atoms, 2×2×2 k-mesh, further k-points of its own for the field's response): 3.5 min on 16 vCPUs (AMD EPYC).", "pydefect, finite-size charge corrections, 34 runs: 2 to 3 s each on 4 vCPUs, summing to 70 s.", "Its runs, timed or not, include those on the perfect crystal, and the semilocal search for the defect's structures."]}}